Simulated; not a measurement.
{"formula": "CsFe2PdCl8", "space_group": "C2/m", "property": "a calculation that gave no result", "of": {"calculation": "a fit to the energies of spin orders", "settings": {"transition": "Néel"}}, "method": {"name": "a fit to the energies of spin orders, for the crystal as relaxed in r²SCAN+U+rVV10 (U = 2.5 eV on Fe)", "program": "The DFT code for the ground state"}, "notes": ["The remaining notes are on the crystal's structure and ground state.", "r²SCAN+U+rVV10 can choose the wrong magnetic order, or give one to a crystal that really has none."], "caution": "The crystal's structure or ground state is in some doubt; see the notes after the results.", "structure": {"cell": {"a": 12.553, "b": 6.71, "c": 8.675, "beta": 112.18}, "sites": [["Cs", "2a", 0, 0, 0], ["Fe", "4i", 0.1928, 0, 0.6608], ["Pd", "2d", 0, 0.5, 0.5], ["Cl", "4i", 0.1919, 0, 0.4085], ["Cl", "4i", 0.3667, 0, 0.8538], ["Cl", "8j", 0.0953, 0.2562, 0.7118]], "relaxed_in": "r²SCAN+U+rVV10 (U = 2.5 eV on Fe)", "starting_structure": "a calculated one from the Alexandria database"}, "ground_state": {"method": "r²SCAN+U+rVV10", "program": "dft", "energy_above_hull_meV_per_atom": 99, "magnetic_order": "antiferromagnetic"}, "notes_on_the_results": {"notes": ["The calculation in r²SCAN+U+rVV10 (U = 2.5 eV on Fe) gave no ordering temperature. The couplings were to be fitted to the energies of collinear orders. 15 runs were made, in cells of up to 24 atoms, of which 7 are left out, for moments that changed their sizes or directions. The k-meshes have 30 to 60 points. That leaves too few to fix the couplings, so there are no values. Spins that turn over or change size with their order don't follow a Heisenberg model.", "The remaining notes are on the crystal's structure and ground state.", "The crystal has moments on Pd, which has no U, and in our tests on such compounds the gap in r²SCAN+U+rVV10 was typically a third of HSE06's."]}, "run_times": {"this_calculation": ["r²SCAN+U+rVV10 single point, 15 runs (spin-polarised): from 11 s (12 atoms, 60 k-points) to 67 s (24 atoms, 36 k-points) on 16 vCPUs (Intel Xeon), summing to 8.3 min."]}}